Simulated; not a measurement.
{"formula": "Rh2SeSCl2", "space_group": "Cm", "property": "relaxed structure and formation energy", "method": {"name": "r²SCAN+rVV10", "program": "dft", "known_error": "On layered crystals in our tests, it missed measured formation enthalpies by 0.08 eV per atom and volumes by 1.9% on average. Its competing phases and elements may have used any of our builds. Put on one zero, their energies agreed within 0.13 meV per atom in nine of ten, but about one magnetic run in fifty ended in another state."}, "notes": ["A learned potential took the relaxation's first steps, and DFT finished it. No distortion of lower symmetry was looked for, except any that an order of spins or orbitals brings, so the crystal may be unstable against one.", "The hull is built from a list of measured and predicted phases of these elements, in the same method. Most of those were relaxed by a learned potential and then loosely by DFT, which in a few left the potential's cell as it was.", "In our tests the cohesive energies of 22 transition metals missed by 0.4 eV per atom on average, and a compound carries its elements' errors in proportion.", "A label such as Rh1 counts that element's sites, in the structure's order.", "The formation energy is relative to fcc Rh, trigonal Se, orthorhombic S₈ and Cl₂ molecules.", "Our list of phases has no other structure of this formula, so none was compared."], "caution": "Some of these results are doubtful; see the notes after them.", "values": {"formation_energy_eV_per_atom": -0.758, "energy_above_hull_meV_per_atom": 21, "cohesive_energy_eV_per_atom": 4.1, "band_gap_eV": 1.01, "gap_is_direct": false, "least_direct_gap_eV": 1.02, "density_g_per_cm3": 5.35, "volume_Å3_per_atom": 20.05, "magnetic_order": "none", "dimensions_of_bonding": 2, "is_polar": true, "nearest_neighbours_Å": {"Rh–S": 2.3, "Rh–Se": 2.39, "Rh–Cl": 2.47}, "neighbours": {"Rh1": "1 S at 2.30 Å, 2 Se at 2.39 Å and 3 Cl (1 at 2.47 and 2 at 2.52 Å) [RhSSe₂Cl₃ octahedron, angles 84 to 97°]", "Rh2": "2 S at 2.30 Å, 1 Se at 2.41 Å and 3 Cl (2 at 2.50 and 1 at 2.51 Å) [RhS₂SeCl₃ octahedron, angles 83 to 97°]", "Se": "3 Rh (2 at 2.39 and 1 at 2.41 Å)", "S": "3 Rh at 2.30 Å", "Cl1": "3 Rh (1 at 2.47 and 2 at 2.50 Å)", "Cl2": "3 Rh (1 at 2.51 and 2 at 2.52 Å)"}, "shortest_distances_of_other_pairs_Å": {"Rh–Rh": 3.43}, "lowest_mixture_of_other_formulas": [{"formula": "RhSCl", "space_group": "R-3m", "share_of_atoms": 0.5, "formation_energy_eV_per_atom": -0.799, "structure_is_from": "our own calculations"}, {"formula": "RhSeCl", "space_group": "P3m1", "share_of_atoms": 0.5, "formation_energy_eV_per_atom": -0.76, "structure_is_from": "Alexandria"}], "energy_above_that_mixture_meV_per_atom": 21}, "structure": {"cell": {"a": 12.501, "b": 3.431, "c": 6.315, "beta": 117.33}, "sites": [["Rh", "2a", 0, 0, 0], ["Rh", "2a", 0.4956, 0, 0.4783], ["Se", "2a", 0.616, 0, 0.2712], ["S", "2a", 0.8963, 0, 0.2208], ["Cl", "2a", 0.1196, 0, 0.7797], ["Cl", "2a", 0.3714, 0, 0.6968]], "relaxed_in": "r²SCAN+rVV10", "before_relaxation": {"source": "a calculated one from the Open Quantum Materials Database", "space_group": "Cm", "cell": {"a": 13.126, "b": 3.469, "c": 6.41, "beta": 116.57}, "sites": [["Rh", "2a", 0, 0, 0], ["Rh", "2a", 0.4955, 0, 0.4778], ["Se", "2a", 0.6092, 0, 0.2669], ["S", "2a", 0.9029, 0, 0.2256], ["Cl", "2a", 0.1129, 0, 0.7741], ["Cl", "2a", 0.3775, 0, 0.7006]]}}, "notes_on_the_results": {"notes": ["Through its 2 Se, 1 S and 3 Cl, Rh1 shares edges with 6 Rh. Through its 1 Se, 2 S and 3 Cl, Rh2 shares edges with 6 Rh.", "The strongest bonds, judged by their lengths, form layers, and the shortest contact between those is Cl–Cl at 3.42 Å.", "No moments survive from a start with parallel spins.", "The band gap is indirect, from a point near k = (1.04, 0, −0.4) to the zone-boundary point k = (1, 0, −0.5). At their nearest, the two edges' k-points lie 0.13 Å⁻¹ apart. The least direct gap lies at the zone-boundary point k = (1, 0, −0.5). Here k is in the reciprocal axes of the conventional cell.", "In our tests on compounds of Rh, Ir, Pd, Pt or Au with oxygen or a halogen, so narrow a gap in r²SCAN+rVV10 was typically 45 to 65% narrower than HSE06's, which may itself be too wide."]}, "run_times": {"relaxation_and_ground_state": ["The learned potential PET-MAD, first guess at the structure, which DFT may not use (6 atoms): 9 s on 4 vCPUs (AMD EPYC).", "r²SCAN+rVV10 single point (6 atoms, 80 k-points, spin-polarised): 14 s on 4 vCPUs (Intel Xeon).", "r²SCAN+rVV10 relaxation (6 atoms, 80 k-points, 8 steps): 27 s on 4 vCPUs (Intel Xeon).", "r²SCAN+rVV10 relaxation (6 atoms, 324 k-points, 6 steps): 13 s on 16 vCPUs (AMD EPYC).", "r²SCAN+rVV10 single point with band energies, 3 runs (6 atoms, 80 k-points): from 9 s (bands at 11 k-points) to 31 s (bands at 159 k-points) on 4 vCPUs (Intel Xeon), summing to 52 s.", "Together these used 10 vCPU-minutes."]}}